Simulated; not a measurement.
{"formula": "SnGe4Te4Se", "space_group": "R3m", "property": "surface energy and band edges", "of": {"face": "(0 1 -1 2)", "terminations": ["Ge (out of GeTe), with Ge (out of GeTe) at 0.72 Å and SnTe at 1.42 Å beneath it as cut", "Te (out of GeTe), with Te (out of GeTe) at 0.72 Å and GeSe at 1.40 Å beneath it as cut"]}, "method": {"name": "r²SCAN+rVV10 on a slab", "program": "dft"}, "notes": ["The cut isn't flat, but goes round some atoms.", "The cut breaks 11.8 Ge–Te (2.82 to 3.22 Å), 2.6 Ge–Se (3.14 Å) and 1.3 Sn–Se (2.81 Å) bonds per nm², besides 2.6 Sn–Te (3.37 Å) contacts, for the two new faces together.", "The slab's two sides differ, so its energy and stress are their means, and any pair of numbers is in the order of the terminations.", "The slab is bare and stoichiometric. A learned potential (PET-OMat) chose its cut.", "The values leave out spin–orbit coupling.", "The remaining notes are on the crystal's structure and ground state.", "Without spin–orbit coupling, a narrow gap in r²SCAN+rVV10 of a compound of Sb, Te, Hg or Tl can be too wide as well as too narrow."], "caution": "Some of these results are doubtful; see the notes after them.", "values": {"mean_surface_energy_J_per_m2": null, "ionisation_energy_eV": null, "electron_affinity_eV": null}, "structure": {"cell": {"a": 4.179, "c": 54.037}, "sites": [["Sn", "3a", 0, 0, 0], ["Ge", "3a", 0, 0, 0.1965], ["Ge", "3a", 0, 0, 0.3971], ["Ge", "3a", 0, 0, 0.5959], ["Ge", "3a", 0, 0, 0.7969], ["Te", "3a", 0, 0, 0.0909], ["Te", "3a", 0, 0, 0.2897], ["Te", "3a", 0, 0, 0.4907], ["Te", "3a", 0, 0, 0.8902], ["Se", "3a", 0, 0, 0.6934]], "relaxed_in": "r²SCAN+rVV10", "starting_structure": "a calculated one from the Materials Project", "slab": {"atoms": 50, "thickness_A": 17.9, "surface_cell": {"a": 4.18, "b": 18.17, "gamma": 90.0}}}, "ground_state": {"method": "r²SCAN+rVV10", "program": "dft", "energy_above_hull_meV_per_atom": 33, "magnetic_order": "none"}, "notes_on_the_results": {"notes": ["As cut, the slab seems to have an electric field inside, from a polar cut or from charge that passes between its sides, and it wasn't relaxed. Another termination of this face needn't have one. Such a field tilts a slab's levels, and makes its energy depend on its thickness. So its figures are unreliable, and none is given as a value."], "on_the_method": {"known_error": "None applies, since it gives no value."}}, "run_times": {"this_property": ["The learned potential PET-OMat, first guess at the structure, which DFT may not use (10 atoms): 11 s on 4 vCPUs (AMD EPYC).", "The learned potential PET-OMat, screening and relaxations of candidate slabs, 6 runs (at most 128 atoms): from 24 s (1 face) to 3.1 min (14 faces) on 16 vCPUs, summing to 8.5 min.", "r²SCAN+rVV10 single point, 32 runs: from 12 s (20 atoms, 49 k-points, cell with vacuum) to 9.4 min (120 atoms, 21 k-points, cell with vacuum) on 16 vCPUs, summing to 61 min.", "r²SCAN+rVV10 single point, 6 runs: from 11 s (10 atoms, 98 k-points) to 44 s (10 atoms, 140 k-points) on 4 vCPUs (AMD EPYC), summing to 2.6 min.", "r²SCAN+rVV10 single point with band energies, 2 runs (10 atoms, bands at 1 k-point): 5 s (64 k-points) and 6 s (100 k-points) on 4 vCPUs (AMD EPYC).", "HSE06 single point with band energies (10 atoms, 64 k-points, bands at 6 k-points): 65 s on 16 vCPUs (AMD EPYC).", "Together these used 19 vCPU-hours.", "These runs were for 12 cuts of its faces together."]}}